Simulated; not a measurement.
{"formula": "CaMoO4", "space_group": "I4_1/a", "property": "relaxed structure and ground state", "method": {"name": "PBE", "program": "VASP 6.6.1", "in_general": "The crystal is relaxed with density functional theory in VASP, a plane-wave PAW code, using PBE, a GGA functional, with spin. DFT starts from a learned potential's guess (PET-MAD or PET-OMat) where that lies near the starting structure, and from the starting structure too where the guess goes far. A few collinear magnetic orders are tried wherever a moment survives, and the relaxation keeps the starting symmetry unless such an order lowers it. All this is at 0 K, for perfectly ordered crystals, without zero-point energy, spin–orbit coupling, a Hubbard U or long-range dispersion forces. VASP gives the energies, forces and stresses, and our own optimiser moves the atoms and the cell, with the stress corrected for the finite cutoff."}, "values": {"volume_Å3_per_atom": 13.45, "density_g_per_cm3": 4.12, "formation_energy_eV_per_atom": -2.552, "band_gap_eV": 3.38, "least_direct_gap_eV": 3.38, "magnetic_order": "none"}, "structure": {"origin_choice": 2, "cell": {"a": 5.282, "c": 11.571}, "sites": [["Ca", "4a", 0, 0.25, 0.125], ["Mo", "4b", 0, 0.25, 0.625], ["O", "16f", 0.1461, 0.0063, 0.7088]], "relaxed_in": "PBE", "starting_structure": "a measured one from the Crystallography Open Database", "before_relaxation": {"space_group": "I4_1/a", "origin_choice": 2, "cell": {"a": 5.224, "c": 11.428}, "sites": [["Ca", "4a", 0, 0.25, 0.125], ["Mo", "4b", 0, 0.25, 0.625], ["O", "16f", 0.1481, 0.0066, 0.7094]]}}, "measured": ["Measured at 298 K: a = 5.224 Å and c = 11.428 Å (Murai et al., Journal of Mineralogical and Petrological Sciences, 2023; COD 1570754). The relaxed volume is 3.5% larger. In the measured cell, the relaxed fractional coordinates put every atom within 0.02 Å of its measured place."], "notes_on_the_results": {"notes": ["Relaxed CaMoO₄: space group I4_1/a, 12 atoms in the primitive cell, 13.45 Å³ per atom, 4.12 g/cm³", "Neighbours: Ca has 8 O (4 at 2.48 and 4 at 2.50 Å) [CaO₈ triangular dodecahedron]. Mo has 4 O at 1.79 Å [MoO₄ tetrahedron, angles 107 to 114°]. O has 1 Mo at 1.79 Å and 2 Ca at 2.48 and 2.50 Å. The shortest Ca–Mo distance is 3.74 Å, Ca–Ca 3.92 Å and Mo–Mo 3.92 Å.", "Formation energy: −2.552 eV per atom, from fcc Ca (space group Fm-3m), bcc Mo (space group Im-3m) and O₂ molecules.", "Magnetism: no moments survive from a start with parallel spins.", "Band gap (PBE): 3.38 eV, direct, at Γ."]}, "run_times": {"this_calculation": ["VASP, PBE single point, 2 runs (12 atoms): 24 s (32 k-points, spin-polarised, light settings) and 50 s (128 k-points) on 16 vCPUs (AMD EPYC).", "The learned potential PET-OMat, finite-difference Hessian to precondition DFT's relaxation (12 atoms): 9 s on 4 vCPUs (AMD EPYC).", "VASP, PBE relaxation (12 atoms, 32 k-points, 3 steps): 45 s on 16 vCPUs (AMD EPYC).", "VASP, PBE single point with band energies (12 atoms, 75 k-points, bands at 83 k-points): 92 s on 16 vCPUs (AMD EPYC).", "Together these used 57 vCPU-minutes."]}}